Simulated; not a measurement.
{"formula": "La3PtGa5O14", "space_group": "P321", "property": "Seebeck coefficient against doping and temperature", "of": {"carriers": "electrons"}, "method": {"name": "Boltzmann equation at a constant relaxation time, on r²SCAN's bands with spin–orbit coupling", "program": "The DFT code and BoltzTraP2 26.3.1", "known_error": "In our only tests with gaps over 1 eV in r²SCAN, on three oxides and TiCoSb, whose gaps reach 2.2 eV, it fell short of all 14 measured coefficients, typically by a third."}, "notes": ["BoltzTraP2 interpolated the bands from 116 k-points that symmetry leaves distinct, and misses further points near the edges by about 2 meV.", "Each mass is that of one parabolic band with as many electrons and the same conductivity or Seebeck coefficient.", "While one sign of carrier conducts, the coefficient depends on how the relaxation time changes with energy, and not on its length. The second set of values has scattering in proportion to the density of states, which in doped crystals missed measurements by more, nearly always falling short, and sometimes had the wrong sign.", "Doping only moves the Fermi level in the static crystal's bands, which is crude at 10²¹ per cm³. Phonon drag and polarons are left out, and whether the crystal can be so doped or so heated isn't calculated.", "The remaining notes are on the crystal's structure and ground state.", "In our tests on compounds of Rh, Ir, Pd, Pt or Au with oxygen or a halogen, the gap in r²SCAN was typically 30 to 50% narrower than HSE06's, which may itself be too wide.", "With spin–orbit coupling a gap in r²SCAN is usually too narrow, so it needn't be nearer the real one than the gap without."], "caution": "Some of these results are doubtful; see the notes after them.", "values": {"net_doping_per_cm3": [1e+18, 1e+19, 1e+20, 1e+21], "seebeck_coefficient_microvolt_per_K": {"300 K": [-716, -517, -319, -124], "600 K": [-777, -579, -380, -184], "900 K": [-802, -603, -404, -204]}, "seebeck_coefficient_with_scattering_by_density_of_states_microvolt_per_K": {"300 K": [-710, -511, -313, -118], "600 K": [-778, -580, -382, -188], "900 K": [-806, -609, -410, -212]}, "seebeck_coefficient_by_axis_microvolt_per_K": {"a": {"300 K": [-698, -500, -302, -119], "600 K": [-763, -565, -367, -171], "900 K": [-790, -591, -393, -193]}, "c": {"300 K": [-718, -519, -320, -124], "600 K": [-778, -580, -382, -186], "900 K": [-802, -604, -405, -205]}}, "conductivity_over_relaxation_time_1e18_per_ohm_m_s": {"300 K": [0.0046, 0.046, 0.45, 3.9], "600 K": [0.0036, 0.036, 0.36, 3.3], "900 K": [0.0031, 0.03, 0.3, 2.9]}, "conductivity_over_relaxation_time_by_axis_1e18_per_ohm_m_s": {"a": {"300 K": [0.00063, 0.0063, 0.061, 0.47], "600 K": [0.00044, 0.0044, 0.043, 0.38], "900 K": [0.00035, 0.0035, 0.034, 0.32]}, "c": {"300 K": [0.013, 0.13, 1.2, 11], "600 K": [0.0099, 0.099, 0.98, 9.1], "900 K": [0.0085, 0.085, 0.84, 8.0]}}, "fermi_level_above_the_conduction_band_bottom_eV": {"300 K": [-0.17, -0.11, -0.05, 0.03], "600 K": [-0.38, -0.26, -0.14, 0.0], "900 K": [-0.6, -0.42, -0.24, -0.05]}, "conductivity_mass_in_electron_masses": {"300 K": [6.1, 6.1, 6.2, 7.3], "600 K": [7.8, 7.8, 7.9, 8.5], "900 K": [9.2, 9.2, 9.3, 9.8]}, "seebeck_mass_in_electron_masses": {"300 K": [5.6, 5.6, 5.5, 4.7], "600 K": [4.5, 4.5, 4.5, 4.2], "900 K": [3.6, 3.6, 3.6, 3.3]}, "highest_power_factor_over_relaxation_time_1e10_W_per_m_K2_s": {"300 K": 6.9, "600 K": 11, "900 K": 12}, "doping_at_that_power_factor_per_cm3": {"300 K": 5e+20, "600 K": 1e+21, "900 K": 1e+21}, "seebeck_coefficient_at_that_power_factor_microvolt_per_K": {"300 K": -186, "600 K": -184, "900 K": -204}, "gap_of_these_bands_eV": 2.68}, "structure": {"cell": {"a": 8.234, "c": 5.187}, "sites": [["La", "3e", 0.422, 0, 0], ["Pt", "1a", 0, 0, 0], ["Ga", "2d", "1/3", "2/3", 0.4696], ["Ga", "3f", 0.7567, 0, 0.5], ["O", "2d", "1/3", "2/3", 0.8179], ["O", "6g", 0.0833, 0.2217, 0.7605], ["O", "6g", 0.1472, 0.6893, 0.3044]], "relaxed_in": "r²SCAN", "starting_structure": "a guess, made by putting other elements into another crystal's structure, and relaxing or resizing it with learned potentials"}, "ground_state": {"method": "r²SCAN", "program": "dft", "energy_above_hull_meV_per_atom": 0, "magnetic_order": "none"}, "notes_on_the_results": {"notes": ["The electrons are so heavy that they may hop rather than move in bands, which the calculation assumes.", "The bands have a gap of 2.68 eV, against a gap of 2.81 eV without spin–orbit coupling. r²SCAN puts empty f bands too low and filled ones too high, so these results would be unreliable if the narrow f bands of La lay near a band edge, which this calculation doesn't tell.", "Within 0.3 eV of their bottom, the conduction bands have minima at a point near k = (0.33, 0.33, 0.31) (2 valleys, in one spin–orbit branch), at a point near k = (0.33, 0.33, 0.28) (2 valleys, in one spin–orbit branch, 0.07 eV higher), at A (one valley, in one spin–orbit branch, 0.14 eV higher), at A (one valley, in one spin–orbit branch, 0.23 eV higher) and further off at other points. Here k is in the reciprocal axes of the conventional cell. Valleys with a barrier of under 15 meV between them count as one. Where the coupling parts the spins, a valley that is named for a point may lie beside it.", "The values without an axis are for grains of all orientations side by side. It can conduct under 5% as well in the plane of a and b as it does at best, so the coefficient there is of little use.", "The highest power factor is sought among the dopings of 10¹⁷ to 10²¹ per cm³ that give the coefficient the carriers' own sign, and leave the Fermi level within 0.5 eV of the gap. At 600 and 900 K it is still rising at one of those limits."]}, "run_times": {"this_property": ["r²SCAN+SOC single point with band energies, 2 runs (23 atoms, 36 k-points): 32 s (bands at 26 k-points) and 1.8 min (bands at 130 k-points) on 16 vCPUs (AMD EPYC).", "BoltzTraP2, band interpolation and Boltzmann transport (23 atoms, 12 bands, 116 irreducible k-points): 4 s on 4 vCPUs (AMD EPYC).", "BoltzTraP2, band interpolation and search for valleys (23 atoms, 12 bands, 116 irreducible k-points): 2 s on 4 vCPUs (AMD EPYC).", "Together these used 37 vCPU-minutes."]}}